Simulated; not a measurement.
{"formula": "SrMg3SiN4", "space_group": "I4_1/a", "property": "electric field gradients and quadrupole couplings", "method": {"name": "r²SCAN", "program": "dft", "known_error": "In our tests on 74 crystals, 83 quadrupole couplings of various elements lay typically 10% from the measured ones, and within 25% four times in five, though small ones can be far off."}, "notes": ["The gradients are for atoms at rest. Vzz is the tensor's principal value of largest size. A coupling is the size of eQVzz/h, for the isotope's tabulated quadrupole moment Q (Stone, IAEA, INDC(NDS)-0833, 2021). A site's number counts its element's sites in the structure's order.", "The remaining notes are on the crystal's structure and ground state.", "The gap in r²SCAN is typically 20 to 30% too narrow, by our tests."], "values": {"sites": {"Sr": {"Vzz_1e21_V_per_m2": 9.53, "asymmetry": 0.73, "isotope": "87Sr", "quadrupole_coupling_size_MHz": 70.3, "highest_NQR_line_MHz": 11.2}, "Mg1": {"Vzz_1e21_V_per_m2": 2.6, "asymmetry": 0.27, "isotope": "25Mg", "quadrupole_coupling_size_MHz": 12.5, "highest_NQR_line_MHz": 3.7}, "Mg2": {"Vzz_1e21_V_per_m2": 2.53, "asymmetry": 0.48, "isotope": "25Mg", "quadrupole_coupling_size_MHz": 12.2, "highest_NQR_line_MHz": 3.51}, "Mg3": {"Vzz_1e21_V_per_m2": 2.69, "asymmetry": 0.35, "isotope": "25Mg", "quadrupole_coupling_size_MHz": 12.9, "highest_NQR_line_MHz": 3.79}, "Si": {"Vzz_1e21_V_per_m2": 1.52, "asymmetry": 0.55}, "N1": {"Vzz_1e21_V_per_m2": 1.8, "asymmetry": 0.77, "Vzz_axis": "towards a neighbouring Si", "isotope": "14N", "quadrupole_coupling_size_MHz": 0.888, "highest_NQR_line_MHz": 0.837}, "N2": {"Vzz_1e21_V_per_m2": 1.6, "asymmetry": 0.58, "Vzz_axis": "at 20° to its shortest bond (to Si)", "isotope": "14N", "quadrupole_coupling_size_MHz": 0.79, "highest_NQR_line_MHz": 0.707}, "N3": {"Vzz_1e21_V_per_m2": 1.55, "asymmetry": 0.32, "Vzz_axis": "at 33° to its shortest bond (to Si)", "isotope": "14N", "quadrupole_coupling_size_MHz": 0.767, "highest_NQR_line_MHz": 0.636}, "N4": {"Vzz_1e21_V_per_m2": 2.04, "asymmetry": 0.4, "Vzz_axis": "at right angles to c (towards a neighbouring Si)", "isotope": "14N", "quadrupole_coupling_size_MHz": 1.01, "highest_NQR_line_MHz": 0.857}}}, "structure": {"origin_choice": 2, "cell": {"a": 11.519, "c": 13.543}, "sites": [["Sr", "16f", 0.2393, 0.0113, 0.3248], ["Mg", "16f", 0.0032, 0.3898, 0.8204], ["Mg", "16f", 0.0213, 0.4104, 0.5604], ["Mg", "16f", 0.0264, 0.4044, 0.0621], ["Si", "16f", 0.0358, 0.427, 0.3064], ["N", "16f", 0.0436, 0.096, 0.4171], ["N", "16f", 0.0531, 0.0767, 0.2001], ["N", "16f", 0.0804, 0.0749, 0.6856], ["N", "16f", 0.0934, 0.086, 0.9485]], "relaxed_in": "r²SCAN", "starting_structure": "a measured one from the Crystallography Open Database"}, "ground_state": {"method": "r²SCAN", "program": "dft", "energy_above_hull_meV_per_atom": 0, "magnetic_order": "none"}, "notes_on_the_results": {"notes": ["By Löwdin's projections, N1's p orbital along the axis of Vzz holds 1.51 electrons, and the two across it 1.65 each on average; N2's p orbital along the axis of Vzz holds 1.50 electrons, and the two across it 1.64 each on average; N4's p orbital along the axis of Vzz holds 1.51 electrons, and the two across it 1.63 each on average. These counts move charge from anions to cations, so they compare only between sites with like neighbours, and to about 0.03 electron. In our tests an imbalance of under 0.2 electron followed the gradient poorly."]}, "run_times": {"this_property": ["r²SCAN single point with electric field gradients (72 atoms, 4×4×4 k-mesh): 30 s on 16 vCPUs (AMD EPYC).", "r²SCAN single point (72 atoms, 4×4×4 k-mesh): 47 s on 16 vCPUs (AMD EPYC).", "Together these used 21 vCPU-minutes."]}}